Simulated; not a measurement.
{"formula": "Ta3V8Al", "space_group": "R3m", "property": "orbital make-up of the electronic states", "method": {"name": "r²SCAN, with Löwdin's projections of the states", "program": "our DFT code", "known_error": "In our tests on 61 crystals, our DFT code and VASP agreed within 0.05 eV on a centre and 1 point on a share nine times in ten, but another choice of orbitals often changes a share by 10 to 60% of itself, and typically moves a centre by 0.1 eV, or by 0.3 for an early metal's d and 0.7 for a metal's p."}, "notes": ["Our DFT code projects the states on free atoms' orbitals, made orthogonal by Löwdin's method, and our own script averages over energy, so counts and shares are approximate.", "A shell's centre is the mean energy of the middle 80% of its filled states, over all its element's atoms, and its marks are the means around their 10% and 90% points. Its count includes its share of the bonds, so a formally empty shell has one too.", "Energies are from the Fermi level, and states are counted down to −17 eV. A shell may have gaps between its marks, so its centre is a mean and needn't be a level. Weight in a distant band can pull a mark far out, and the centre too.", "Densities of states are of both spins, and are converged to about 5%, except beside narrow peaks and in dips. Those at the Fermi level are averaged over about 0.1 eV, so beside a steep edge they take in its tail.", "The rest of the states lies in shells that aren't named, such as most elements' outer s, or in no orbital, as between the atoms. Most metals' empty p shells aren't projected on, so their neighbours' counts and shares take in part of that weight.", "These states are calculated without spin–orbit coupling, which would split Ta 5d."], "values": {"filled_shells": {"Ta 5d": {"electrons_per_atom": 4.0, "centre_eV": -1.58, "lower_mark_eV": -3.4, "upper_mark_eV": -0.4}, "V 3d": {"electrons_per_atom": 4.0, "centre_eV": -1.32, "lower_mark_eV": -3.1, "upper_mark_eV": -0.3}, "Al 3p": {"electrons_per_atom": 2.6, "centre_eV": -2.68, "lower_mark_eV": -4.7, "upper_mark_eV": -0.8}}, "states_at_the_fermi_level_per_eV_per_atom": 1.04, "mean_states_per_eV_per_atom_in_ranges_from_the_fermi_level": {"−1.5 to 0 eV": 1.66, "−0.3 to 0 eV": 1.28, "0 to 0.3 eV": 0.93, "0 to 1.5 eV": 0.65}, "shares_at_the_fermi_level_percent": {"V 3d": 68, "Ta 5d": 18, "Al 3p": 1, "the rest": 13}, "states_at_the_fermi_level_per_eV_per_atom_of_its_element": {"Ta 5d": 0.76, "V 3d": 1.06, "Al 3p": 0.11}}, "structure": {"cell": {"a": 4.971, "c": 24.821}, "sites": [["Ta", "3a", 0, 0, 0], ["Ta", "3a", 0, 0, 0.1244], ["Ta", "3a", 0, 0, 0.4992], ["V", "3a", 0, 0, 0.3138], ["V", "3a", 0, 0, 0.8109], ["V", "9b", 0.1651, 0.8349, 0.3953], ["V", "9b", 0.1666, 0.8334, 0.8945], ["Al", "3a", 0, 0, 0.6256]], "relaxed_in": "r²SCAN", "starting_structure": "a calculated one from the Alexandria database"}, "ground_state": {"method": "r²SCAN", "program": "our DFT code", "energy_above_hull_meV_per_atom": 102, "magnetic_order": "none"}, "notes_on_the_results": {"notes": ["Within 1.5 eV of the Fermi level the density of states, per eV and atom and averaged over about 0.1 eV, is highest (2.38) at −0.95 eV. It stays above half of that from −1.43 to −0.08 eV. Within 1.5 eV of the Fermi level it is lowest (0.28) at +0.50 eV."]}, "run_times": {"this_property": ["Our DFT code, r²SCAN single point with density of states (12 atoms, 9×9×9 k-mesh, 16×16×16 k-mesh for the density of states): 82 s on 16 vCPUs (Intel Xeon)."]}}